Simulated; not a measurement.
{"formula": "Ag5InSn", "space_group": "P4/mmm", "property": "plasma frequency and Fermi velocity", "method": {"name": "r²SCAN", "program": "The DFT code and BoltzTraP2 26.3.1", "known_error": "In our tests on 28 metals, its plasma frequencies missed the measured ones by 13% in the median and were mostly too high, most of all in the magnets Fe and FeSn, at 1.7 and 2.6 times the measured."}, "notes": ["BoltzTraP2 interpolated the bands from 858 irreducible k-points. The sums over the Fermi surface are at 300 K, without spin–orbit coupling. The plasma frequency is Drude's, unscreened. All electrons are taken to have one mean free path λ, which isn't calculated. Correlations that make electrons heavier are left out.", "The remaining notes are on the crystal's structure and ground state.", "r²SCAN puts grey tin, the reference for Sn, about 0.1 eV per atom too far below white tin, the metal (against the real difference in Mehl et al., arXiv:2010.07168). So a metal's formation energy can be about 0.1 eV too high for each Sn atom, as our fit to measured intermetallics also finds, with a wide scatter. That changes its energy above the hull only where elemental Sn is a competing phase."], "caution": "The crystal's structure or ground state is in some doubt; see the notes after the results.", "values": {"plasma_frequency_eV": 7.47, "rms_fermi_velocity_1e5_m_per_s": 11.6, "resistivity_times_mean_free_path_1e-16_ohm_m2": 10.5, "lowest_plasma_frequency_eV": 7.41, "highest_plasma_frequency_eV": 7.59, "resistivity_times_mean_free_path_along_best_axis_1e-16_ohm_m2": 10.3, "resistivity_times_mean_free_path_along_worst_axis_1e-16_ohm_m2": 10.5}, "structure": {"cell": {"a": 4.34, "c": 7.516}, "sites": [["Ag", "1a", 0, 0, 0], ["Ag", "4i", 0, 0.5, 0.2604], ["In", "1c", 0.5, 0.5, 0], ["Sn", "1b", 0, 0, 0.5]], "relaxed_in": "r²SCAN", "starting_structure": "a calculated one from the Alexandria database"}, "ground_state": {"method": "r²SCAN", "program": "dft", "energy_above_hull_meV_per_atom": 97, "magnetic_order": "none"}, "notes_on_the_results": {"notes": ["The plasma frequency is 7.41 eV in the ab plane and 7.59 along c, with a root mean square of 7.47. On their own k-mesh, these sums have 0.32 states per eV and atom at the Fermi level.", "The resistivity times λ is 10.5 × 10⁻¹⁶ Ω m² in the ab plane and 10.3 along c, with a harmonic mean of 10.5.", "The remaining notes are on the crystal's structure and ground state.", "Another structure of this formula, one from Alexandria in space group C2/c, lies 53 meV per atom below the crystal."]}, "run_times": {"this_property": ["r²SCAN single point with band energies, 2 runs (7 atoms, 300 k-points): 12 s (bands at 147 k-points) and 20 s (bands at 60 k-points) on 4 vCPUs (Intel Xeon).", "r²SCAN single point with band energies, 5 runs (7 atoms, 300 k-points): from 10 s (bands at 354 k-points) to 21 s (bands at 320 k-points) on 16 vCPUs, summing to 79 s.", "BoltzTraP2, band interpolation and Boltzmann transport, 4 runs (7 atoms, 5 bands): from 7 s (60 irreducible k-points) to 10 s (858 irreducible k-points) on 4 vCPUs (AMD EPYC), summing to 32 s.", "Together these used 25 vCPU-minutes."]}}